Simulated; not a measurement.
{"formula": "Sr2AgAu3Sb4", "space_group": "P-4m2", "property": "relaxed structure and formation energy", "method": {"name": "r²SCAN+rVV10", "program": "dft"}, "notes": ["A learned potential took the relaxation's first steps, and DFT finished it. No distortion of lower symmetry was looked for, except any that an order of spins or orbitals brings, so the crystal may be unstable against one.", "The values with spin–orbit coupling rest on a further run, with no atom moved. All the others leave it out.", "The hull is built from a list of measured and predicted phases of these elements, in the same method. Most of those were relaxed by a learned potential and then loosely by DFT, which in a few left the potential's cell as it was.", "In our tests the cohesive energies of 22 transition metals missed by 0.4 eV per atom on average, and a compound carries its elements' errors in proportion.", "The states at the Fermi level are averaged over about 0.1 eV.", "A label such as Au1 counts that element's sites, in the structure's order.", "The formation energy is relative to fcc Sr (ferromagnetic in r²SCAN+rVV10, unlike the real metal; the moments lower that metal by about 8 meV per Sr atom), fcc Ag, fcc Au and rhombohedral Sb.", "Our list of phases has no other structure of this formula, so none was compared."], "values": {"formation_energy_eV_per_atom": -0.556, "energy_above_hull_meV_per_atom": 64, "cohesive_energy_eV_per_atom": 3.52, "band_gap_eV": 0.0, "states_at_fermi_level_per_eV_per_atom": 0.29, "unenhanced_sommerfeld_coefficient_mJ_per_K2_per_mol_of_atoms": 0.68, "density_g_per_cm3": 8.88, "volume_Å3_per_atom": 25.46, "magnetic_order": "none", "formation_energy_with_spin_orbit_eV_per_atom": -0.558, "band_gap_with_spin_orbit_eV": 0.0, "states_at_fermi_level_with_spin_orbit_per_eV_per_atom": 0.29, "dimensions_of_bonding": 3, "is_polar": false, "nearest_neighbours_Å": {"Au–Sb": 2.64, "Ag–Sb": 2.81, "Sr–Sb": 3.53}, "neighbours": {"Sr": "8 Sb (4 at 3.53 and 4 at 3.82 Å), 6 Au (4 at 3.60 and 2 at 3.64 Å) and 2 Ag at 3.64 Å [1 more Sb at 4.33 Å]", "Ag": "4 Sb at 2.81 Å, 4 Au at 3.31 Å and 4 Sr at 3.64 Å", "Au1": "4 Sb at 2.81 Å, 4 Ag at 3.31 Å and 4 Sr at 3.64 Å", "Au2": "5 Sb (1 at 2.64 and 4 at 2.85 Å) and 4 Sr at 3.60 Å", "Sb1 and Sb2": "4 Au at 2.85 Å, 4 Sb at 3.31 Å and 4 Sr at 3.82 Å [distorted cuboctahedron]", "Sb3": "3 Au (1 at 2.64 and 2 at 2.81 Å), 2 Ag at 2.81 Å and 4 Sr at 3.53 Å"}, "lowest_mixture_of_other_formulas": [{"formula": "SrAuSb", "space_group": "P6_3/mmc", "share_of_atoms": 0.6, "formation_energy_eV_per_atom": -1.002}, {"formula": "AuSb2", "space_group": "Pa-3", "share_of_atoms": 0.2, "formation_energy_eV_per_atom": -0.055, "structure_is_from": "the Materials Project"}, {"formula": "Ag3Au", "space_group": "Pm-3m", "share_of_atoms": 0.133, "formation_energy_eV_per_atom": -0.058, "structure_is_from": "the Materials Project"}, {"formula": "Sb", "share_of_atoms": 0.067}], "energy_above_that_mixture_meV_per_atom": 64}, "structure": {"cell": {"a": 4.683, "c": 11.611}, "sites": [["Sr", "2g", 0, 0.5, 0.2397], ["Ag", "1a", 0, 0, 0], ["Au", "1b", 0.5, 0.5, 0], ["Au", "2g", 0, 0.5, 0.6394], ["Sb", "1c", 0.5, 0.5, 0.5], ["Sb", "1d", 0, 0, 0.5], ["Sb", "2g", 0, 0.5, 0.8667]], "relaxed_in": "r²SCAN+rVV10", "before_relaxation": {"source": "a calculated one from the Alexandria database", "space_group": "P-4m2", "cell": {"a": 4.733, "c": 11.84}, "sites": [["Sr", "2g", 0, 0.5, 0.2393], ["Ag", "1a", 0, 0, 0], ["Au", "1b", 0.5, 0.5, 0], ["Au", "2g", 0, 0.5, 0.6406], ["Sb", "1c", 0.5, 0.5, 0.5], ["Sb", "1d", 0, 0, 0.5], ["Sb", "2g", 0, 0.5, 0.8668]]}}, "notes_on_the_results": {"notes": ["No lower state came from starting with parallel spins.", "Its electrons could fill whole bands, but these overlap the next by at least 1.14 eV."], "on_the_method": {"known_error": "On compounds with a large volume per atom in our tests, it missed measured formation enthalpies by 0.06 eV per atom and volumes by 1.7% on average. Its competing phases and elements may have used any of our builds. Put on one zero, their energies agreed within 0.13 meV per atom in nine of ten, but about one magnetic run in fifty ended in another state."}}, "run_times": {"relaxation_and_ground_state": ["The learned potential PET-MAD, first guess at the structure, which DFT may not use (10 atoms): 12 s on 4 vCPUs (AMD EPYC).", "r²SCAN+rVV10 single point, 5 runs (10 atoms): from 14 s (128 k-points, light settings) to 36 s (384 k-points) on 4 vCPUs (AMD EPYC), summing to 1.9 min.", "r²SCAN+rVV10 relaxation, 2 runs (10 atoms, 5 steps): 13 s (144 k-points) and 21 s (384 k-points) on 16 vCPUs (AMD EPYC).", "r²SCAN+rVV10 single point with band energies (10 atoms, 196 k-points, bands at 101 k-points): 15 s on 16 vCPUs (AMD EPYC).", "r²SCAN+rVV10 single point with density of states (10 atoms, 72 k-points, 576-point k-mesh for the density of states): 11 s on 16 vCPUs (AMD EPYC).", "r²SCAN+rVV10+SOC single point with density of states (10 atoms, 72 k-points, 576-point k-mesh for the density of states): 35 s on 16 vCPUs (AMD EPYC).", "Together these used 34 vCPU-minutes."]}}